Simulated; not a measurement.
{"fragment": "CH", "formula": "CH", "face": "W(110)", "about": "Part of a network of reactions for the thermal atomic layer deposition of W on itself. The slab was cut from the crystal at rev-vdW-DF2's lattice (a = 3.172 Å), and is 6.7 Å thick, with its lowest 50% of atoms held. In rev-vdW-DF2's tests of this slab with Cl, CO and an adatom, a finer k-mesh than the energies' moved an energy of adsorption by up to 0.04 eV (2.1%), a wider cell (where the site was the same) by 0.010 eV (0.5%), and more held layers by 0.02 eV (0.8%), where the percentages are of those energies' mean size.", "method": "Plane-wave PAW DFT. rev-vdW-DF2 made the structures and vibrations, from starts that learned potentials proposed, and r²SCAN+rVV10, optB88-vdW and RPBE are single points on those structures. optB88-vdW is close kin to rev-vdW-DF2, so their agreement shows little, and RPBE has no dispersion, so it binds large fragments too weakly. A star marks what is adsorbed. Each fragment is alone in its cell on a clean face, where a film that grows is crowded and rough. Energies are electronic, with no zero-point energy unless they say so. The slab is W64, with its lowest 32 atoms held, in a cell of 1.14 nm² by 22.5 Å, with a dipole correction. Its k-mesh is 3×3 for structures and 3×3 for energies, which are extrapolated from a Gaussian smearing of 0.2 eV. Each energy had a search for lower electronic states. rev-vdW-DF2's also tested for a magnet, and the other methods have spin only where it found one. Free molecules and solids were relaxed in rev-vdW-DF2 too, in cells and meshes of their own, and each method has one cutoff for them and the slab. Atoms count as bonded within 1.22 times the sum of their covalent radii plus 0.1 Å, and hollows of different stacking aren't told apart. Wavenumbers are with the slab held still, so by the reduced mass the stretch of a bond to one of its atoms is too low, by up to about half where that atom is much the lighter.", "search": "The learned potential PET-MAD relaxed 32 starts, which were made by docking it at random sites. It then tried 16 changes to the lowest. Another learned potential relaxed 48 more starts. DFT relaxed 1 of the proposed structures.", "known_errors": ["Against 9 binding energies of H, O and small molecules on Ru, Rh and Ir, derived from measurements, the mean absolute error was 0.33 eV (29% of the mean size) in rev-vdW-DF2, 0.49 (43%) in r²SCAN+rVV10, 0.33 (29%) in optB88-vdW and 0.29 (25%) in RPBE. In rev-vdW-DF2, all of them were too strong. RPBE's error is mostly that of NH₃ and two alkanes, which it binds too weakly or not at all. In rev-vdW-DF2, 7 differences between them of over 0.2 eV (0.61 on average) were 25% off, and 100% had the right sign. So rev-vdW-DF2 missed our pass mark (0.2 eV and 25%, with differences under 50% off and 85% right in sign). Trends between faces are barely tested. No measured case had a halogen, a precursor or a large ligand, or was on Mo or a compound.", "A random 75 early fragments were searched again, about three times as hard and from another seed. In rev-vdW-DF2 that found a state over 0.1 eV lower (3% of a mean formation energy) in 6 of them, by at most 0.8 eV. The larger ones among them had had about 50 to 65 starts on PET-MAD, where later ones have 112."], "formation_energy_eV": {"reaction": "CH4(g) → CH* + 1.5 H2(g)", "rev-vdW-DF2": -0.11, "r²SCAN+rVV10": -0.22, "optB88-vdW": -0.05, "RPBE": 0.23, "range": "0.45 eV, 295% of their mean size (0.17 eV without RPBE)", "signs": "differ, but only by RPBE's"}, "in_rev-vdW-DF2": {"bonded": "C to 4 W", "bonds_to_the_slab_Å": {"C1–W(s)": [2.08, 2.08, 2.5, 2.5]}, "own_bonds_Å": {"C1–H2": 1.1}, "bader_charge_e": -1.02, "bader_charges_e": {"C1": -1.09, "H2": 0.07}, "work_function_eV": {"clean": 5.02, "with_it": 4.91}, "d_band_centre_of_the_bonded_atoms_when_clean_eV": 0.0, "largest_move_of_a_slab_atom_Å": 0.09, "wavenumbers_cm-1": "205 516 564 649 699 2971", "structure_Å": "C1 0.00 0.00 1.26; H2 0.00 0.00 2.36; W(s) 0.96 1.36 0.02; W(s) 1.79 -1.26 0.05; W(s) -1.79 1.26 0.05; W(s) -0.96 -1.36 0.02"}, "run_times": ["a search for a fragment's poses with the learned potential PET-MAD (66 atoms): 122 s on 16 vCPUs (Intel Xeon).", "relaxations with a learned potential, and not DFT (66 atoms): 2 s on one shared H100.", "rev-vdW-DF2 relaxation of a slab, 2 runs (64 to 66 atoms): 78 to 422 s each on 16 vCPUs (Intel Xeon).", "rev-vdW-DF2 single point on a slab, with a search for lower electronic states, 3 runs (64 to 66 atoms): 35 to 337 s each on 16 vCPUs (AMD EPYC).", "r²SCAN+rVV10 single point on a slab, with a search for lower electronic states, 2 runs (64 to 66 atoms): 196 to 276 s each on 16 vCPUs (AMD EPYC, Intel Xeon).", "optB88-vdW single point on a slab, with a search for lower electronic states, 2 runs (64 to 66 atoms): 64 to 75 s each on 16 vCPUs (AMD EPYC, Intel Xeon).", "RPBE single point on a slab, with a search for lower electronic states, 2 runs (64 to 66 atoms): 36 to 88 s each on 16 vCPUs (AMD EPYC, Intel Xeon).", "rev-vdW-DF2 force constants of an adsorbate by finite differences in the DFT code (66 atoms): 1,061 s on 16 vCPUs (Intel Xeon)."]}